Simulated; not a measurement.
{"formula": "Ni5SbP", "space_group": "P4/mmm", "property": "electric field gradients and quadrupole couplings", "method": {"name": "r²SCAN", "program": "our DFT code", "known_error": "In our tests on 74 crystals, none a known magnet or with a U, 83 quadrupole couplings lay typically 10% from the measured ones, but small ones can be far off, and in four salts with nearly degenerate d orbitals Fe's Mössbauer splittings were mostly 1.6 to 3 times too large."}, "notes": ["The gradients are for atoms at rest. Vzz is the tensor's principal value of largest size. A coupling is the size of eQVzz/h, for the isotope's tabulated quadrupole moment Q (Stone, IAEA, INDC(NDS)-0833, 2021). A site's number counts its element's sites in the structure's order.", "Spin–orbit coupling is left out, which can move the gradients at and beside Sb. In our tests it moved some heavy elements' by next to nothing, and Bi's in Bi₂Se₃ by over half.", "The gradients are those of the magnetic state, whose order, uneven filling of the orbitals or slight distortion can give a site a gradient or an asymmetry that the structure's symmetry forbids. Where it makes a site's atoms differ, the largest is given. An NQR line leaves out the hyperfine field of that order, which would split it."], "caution": "Some of these results are doubtful; see the notes after them.", "structure": {"cell": {"a": 3.68, "c": 6.286}, "sites": [["Ni", "1a", 0, 0, 0], ["Ni", "4i", 0, 0.5, 0.2975], ["Sb", "1c", 0.5, 0.5, 0], ["P", "1b", 0, 0, 0.5]], "relaxed_in": "r²SCAN", "starting_structure": "a guess, made by putting other elements into another crystal's structure, and relaxing or resizing it with learned potentials"}, "values": {"sites": {"Ni1": {"Vzz_1e21_V_per_m2": -2.4, "asymmetry": 0.0, "isotope": "61Ni", "quadrupole_coupling_size_MHz": 9.41, "highest_NQR_line_MHz": 4.7}, "Ni2": {"Vzz_1e21_V_per_m2": -0.19, "asymmetry": 1.0, "isotope": "61Ni", "quadrupole_coupling_size_MHz": 0.749, "highest_NQR_line_MHz": 0.432}, "Sb": {"Vzz_1e21_V_per_m2": 0.71, "asymmetry": 0.0, "Vzz_axis": "along c", "isotope": "121Sb", "quadrupole_coupling_size_MHz": 9.34, "highest_NQR_line_MHz": 2.8}, "P": {"Vzz_1e21_V_per_m2": 2.08, "asymmetry": 0.0}}}, "ground_state": {"method": "r²SCAN", "program": "our DFT code", "energy_above_hull_meV_per_atom": 5, "magnetic_order": "ferromagnetic", "kind_of_order_is_decided_in_this_method": false}, "notes_on_the_results": {"notes": ["By Löwdin's projections, Sb's p orbital along the axis of Vzz holds 1.26 electrons, and the two across it 1.24 each on average. These counts move charge from anions to cations, so they compare only between sites with like neighbours, and to about 0.03 electron. In our tests an imbalance of under 0.2 electron followed the gradient poorly.", "The gradient at Ni1 and Ni2 is less sure than the known error says. In our repeats of gradients over 0.3 × 10²¹ V/m² that passed our other checks, our DFT code's and VASP's sizes differed by over a quarter at 17 of 48 sites of Ni and 12 of 44 of Ir, against 4% of all others.", "At Ni1, Ni2 and P, a coarser mesh of k-points may change the gradient by up to a quarter, or by 0.04 × 10²¹ V/m² where it is small.", "Where the asymmetry is near 1, Vzz's sign and axis say little.", "The remaining notes are on the crystal's structure and ground state.", "The magnetic order is undecided, since the lowest states are too close to rank with confidence. DFT often gives a metal weak moments that the real one lacks, so this one's may not be real."]}, "run_times": {"this_property": ["Our DFT code, r²SCAN single point with electric field gradients, 2 runs (7 atoms, spin-polarised): 57 s (2,016 k-points) and 83 s (4,356 k-points) on 16 vCPUs (AMD EPYC).", "Our DFT code, r²SCAN single point (7 atoms, 980 k-points, spin-polarised): 1.7 min on 4 vCPUs (AMD EPYC).", "Together these used 44 vCPU-minutes."]}}